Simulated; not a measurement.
{"formula": "C16H11CdIN2O", "space_group": "P-1", "property": "refractive index and optical absorption", "method": {"name": "r²SCAN+rVV10 by independent particles, moved to HSE06's gap, without excitons, local fields, phonons or spin–orbit coupling", "program": "dft", "known_error": "In our tests on 54 crystals with direct gaps over 1.2 eV, it missed the refractive index measured below the gap by 3% on average, while Abbe numbers were about a quarter too high, and absorption near the edge was often only half the measured."}, "notes": ["Local fields would lower the index and the absorption most for light polarised perpendicular to its chains. If p, d or f levels of I form a band edge, spin–orbit coupling mixes them, which can brighten a weak or forbidden transition, though not one that parity forbids, and can shrink the spread between polarisations.", "The onsets share the error of HSE06's gap. In our tests on 150 semiconductors to which it gave 1 to 4 eV, HSE06 missed the measured gap by 0.3 eV on average, and was up to about 1 eV too narrow in ionic ones.", "Coordinates of k are in the reciprocal axes of the conventional cell.", "The remaining notes are on the crystal's structure and ground state.", "The gap in r²SCAN+rVV10 is typically 20 to 30% too narrow, by our tests."], "caution": "Some of these results are doubtful; see the notes after them.", "values": {"refractive_index_at_long_wavelengths": 1.99, "electronic_permittivity": 3.96, "refractive_index_at_589_nm": 2.21, "refractive_index_at_589_nm_by_polarisation": {"at 45° from a": 1.72, "at 29° from b": 2.05, "at 29° from c": 2.73}, "birefringence_at_long_wavelengths": 0.645, "birefringence_at_589_nm": 1.011, "abbe_number": null, "onset_of_direct_absorption_at_1_per_μm_eV": 2.43, "onset_above_band_gap_eV": 0.02, "onset_of_direct_absorption_at_10_per_μm_eV": 2.46, "direct_absorption_at_589_nm_per_μm": 0, "efficiency_of_an_ideal_solar_cell_0.5_μm_thick_by_direct_absorption_percent": 11.8}, "structure": {"cell": {"a": 8.531, "b": 9.004, "c": 10.183, "alpha": 78.18, "beta": 77.79, "gamma": 76.69}, "sites": [["N", "2i", 0.0698, 0.1855, 0.231], ["N", "2i", 0.2849, 0.7044, 0.8392], ["H", "2i", 0.0077, 0.1056, 0.0765], ["H", "2i", 0.092, 0.826, 0.1739], ["H", "2i", 0.1401, 0.2451, 0.3919], ["H", "2i", 0.2035, 0.7583, 0.387], ["H", "2i", 0.2563, 0.4483, 0.2716], ["H", "2i", 0.2504, 0.7341, 0.5907], ["H", "2i", 0.2817, 0.0737, 0.5559], ["H", "2i", 0.4122, 0.0706, 0.096], ["H", "2i", 0.4103, 0.237, 0.8611], ["H", "2i", 0.4708, 0.5665, 0.3132], ["H", "2i", 0.4864, 0.9898, 0.6848], ["Cd", "2i", 0.0852, 0.5688, 0.8281], ["C", "2i", 0.0591, 0.0709, 0.1695], ["C", "2i", 0.1057, 0.9165, 0.2235], ["C", "2i", 0.1345, 0.1492, 0.3443], ["C", "2i", 0.1691, 0.8789, 0.3433], ["C", "2i", 0.189, -0.0031, 0.4051], ["C", "2i", 0.2563, 0.5658, 0.0667], ["C", "2i", 0.2581, 0.9713, 0.5285], ["C", "2i", 0.2831, 0.8352, 0.6126], ["C", "2i", 0.3101, 0.5305, 0.1914], ["C", "2i", 0.3303, 0.6757, 0.9627], ["C", "2i", 0.34, 0.8126, 0.7415], ["C", "2i", 0.4309, 0.5994, 0.215], ["C", "2i", 0.4465, 0.7509, 0.9908], ["C", "2i", 0.4463, 0.9003, 0.7648], ["C", "2i", 0.4982, 0.7091, 0.1181], ["C", "2i", 0.4987, 0.133, 0.1134], ["O", "2i", 0.1425, 0.5054, 0.0405], ["I", "2i", 0.1874, 0.398, 0.6221]], "relaxed_in": "r²SCAN+rVV10", "starting_structure": "a measured one from the Crystallography Open Database"}, "ground_state": {"method": "r²SCAN+rVV10", "program": "dft", "energy_above_hull_meV_per_atom": 195, "magnetic_order": "none"}, "notes_on_the_results": {"notes": ["Every transition is moved up by 0.64 eV, which makes the least direct gap 2.43 eV, as in HSE06. The band gap in HSE06 is 2.40 eV, and without phonons nothing is absorbed between the two.", "The transition across r²SCAN+rVV10's least direct gap, at a point near k = (−0.26, 0.34, 0.04), is weak: its Kane energy 2|p|²/m is 0.50 eV, as a mean over polarisations. The first transition at that point whose mean Kane energy is 1 eV or more lies 1.09 eV higher. But absorption is strong just above that gap, so the transition across the least direct gap doesn't describe the edge.", "Some polarisation reaches 1 per μm at 2.43 eV, but from 2.94 to 3.12 eV none does, and only at 3.30 eV do they all. The first polarisation lies at 35° from c and the last at 44° from a, 74° apart. In between, the strongest absorption falls back to 0.00 per μm, at 3.01 eV.", "Up to 9 eV, the mean ε₂, smoothed by 0.1 eV, has 7 peaks, of which the lowest in energy and the most prominent are 2.2 at 2.6 eV, 7.8 at 3.6 eV, 3.0 at 6.2 eV and 2.6 at 7.0 eV.", "The mean index rises by 0.2570 from 656 to 486 nm, for an Abbe number of 4.7, which doesn't count, since the crystal absorbs at or near those wavelengths.", "Sunlight (AM1.5G) offers 7.5 mA/cm² above the band gap of 2.40 eV, of which a film 500 nm thick on a mirror, with no reflection at its front, absorbs 6.1. With only the radiative loss of a perfect absorber with that gap, a film's efficiency would be 11.8%.", "A weaker band lies below the main absorption, and the onset at 1 per μm may be either's.", "The remaining notes are on the crystal's structure and ground state.", "Its volume ends 5% smaller than in the measured structure from which it began. The calculation leaves out thermal and zero-point expansion."]}, "run_times": {"this_property": ["HSE06 single point with band energies (64 atoms, 12 k-points, bands at 8 k-points): 52 s on 32 vCPUs (AMD EPYC).", "r²SCAN+rVV10 single point with independent-particle optics (64 atoms, 36 k-points, 296 bands, k·p interpolation between the k-points): 76 s on 16 vCPUs (AMD EPYC).", "r²SCAN+rVV10 single point with independent-particle optics (64 atoms, 36 k-points, 1 k-point for the optics, 86 empty bands): 51 s on 16 vCPUs (AMD EPYC).", "Together these used 62 vCPU-minutes."]}}